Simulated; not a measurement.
{"formula": "BaSe2S", "space_group": "P-42_1m", "property": "electronic permittivity and Born charges", "method": {"name": "HSE06 perturbation theory, with the ions held, on the structure from r²SCAN+rVV10", "program": "dft", "known_error": "In our tests of HSE06 on 19 crystals without moments, the electronic permittivity was typically 2% from the measured one, and at worst 35% too low."}, "notes": ["The indices and the reflectance, at normal incidence, hold well below the gap and above the vibrations, and the polarisability is by Clausius and Mossotti's relation. A single permittivity is a mean over directions, and the single index and the reflectance follow from the mean electronic permittivity. The principal indices are listed lowest first, and the birefringence is their spread.", "Tensors have x along a and y in the plane of a and b, and a Born tensor is that of the atom at its site's listed position, with a row for each direction of the field.", "The structure's stability wasn't tested in HSE06.", "The remaining notes are on the crystal's structure and ground state.", "The gap in r²SCAN+rVV10 is typically 20 to 30% too narrow, by our tests."], "caution": "Some of these results are doubtful; see the notes after them.", "values": {"electronic_permittivity": 6.04, "refractive_index": 2.46, "principal_refractive_indices": [2.339, 2.516, 2.516], "birefringence": 0.177, "reflectance_below_the_gap": 0.178, "electronic_polarisability_Å3_per_formula_unit": 16.4, "electronic_permittivity_tensor": [[6.33, 0, 0], [0, 6.33, 0], [0, 0, 5.47]], "born_charges_e": [{"site": "Ba", "mean": 2.98, "tensor": [[2.97, 0.49, 0], [-0.49, 2.97, 0], [0, 0, 3.01]]}, {"site": "Se", "mean": -1.36, "tensor": [[-1.25, 0.33, -0.14], [0.33, -1.25, -0.14], [0.06, 0.06, -1.56]]}, {"site": "S", "mean": -0.27, "tensor": [[-0.46, 0.87, 0], [0.87, -0.46, 0], [0, 0, 0.12]]}]}, "structure": {"cell": {"a": 7.139, "c": 4.301}, "sites": [["Ba", "2a", 0, 0, 0], ["Se", "4e", 0.1872, 0.6872, 0.4787], ["S", "2c", 0, 0.5, 0.1984]], "relaxed_in": "r²SCAN+rVV10", "starting_structure": "a calculated one from the Open Quantum Materials Database"}, "ground_state": {"method": "r²SCAN+rVV10", "program": "dft", "energy_above_hull_meV_per_atom": 52, "magnetic_order": "none"}, "notes_on_the_results": {"notes": ["Where the gap without exact exchange is narrow or closed, as it is here, HSE06's electronic permittivity can be far off."]}, "run_times": {"this_property": ["HSE06 single point (8 atoms, 45 k-points): 16 s on 16 vCPUs (AMD EPYC).", "HSE06 DFPT permittivity and Born charges with their ground state (8 atoms, 45 k-points, further k-points of its own for the field's response): 2.0 min on 32 vCPUs (AMD EPYC).", "Together these used 68 vCPU-minutes."]}}